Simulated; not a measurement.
{"formula": "SrCo2Si", "space_group": "R-3m", "property": "relaxed structure and formation energy", "method": {"name": "r²SCAN", "program": "dft", "known_error": "On magnetic metals in our tests, it missed measured formation enthalpies by 0.08 eV per atom and volumes by 2% on average. Its competing phases and elements may have used any of our builds. Put on one zero, their energies agreed within 0.13 meV per atom in nine of ten, but about one magnetic run in fifty ended in another state."}, "notes": ["A learned potential took the relaxation's first steps, and DFT finished it. No distortion of lower symmetry was looked for, except any that an order of spins or orbitals brings, so the crystal may be unstable against one.", "The hull is built from a list of measured and predicted phases of these elements, in the same method. Most of those were relaxed by a learned potential and then loosely by DFT, which in a few left the potential's cell as it was.", "In our tests the cohesive energies of 22 transition metals missed by 0.4 eV per atom on average, and a compound carries its elements' errors in proportion.", "The states at the Fermi level are averaged over about 0.1 eV.", "The formation energy is relative to fcc Sr (ferromagnetic in r²SCAN, unlike the real metal; the moments lower that metal by about 8 meV per Sr atom), ferromagnetic fcc Co (lower in r²SCAN than its usual form) and diamond Si.", "Our list of phases has no other structure of this formula, so none was compared.", "r²SCAN puts the magnetic metals Cr, Fe and Co too low in energy beside many of their compounds, so one that has been made can seem unstable, most of all where that element is among its competing phases. In our tests, the formation energies of CoSb, Co₂P, Zr₂Co, HfCo₂, FeGe, FeSi and Cr₃Si lay about 0.1 to 0.2 eV per atom above measured ones, but those of Pt's alloys with Cr or Fe (CrPt₃, FePt, FePt₃ and Fe₃Pt) lay about as far below.", "r²SCAN can give a metal moments that are too large, or that the real one lacks, and can choose the wrong order."], "caution": "Some of these results are doubtful; see the notes after them.", "structure": {"cell": {"a": 4.067, "c": 16.238}, "sites": [["Sr", "3a", 0, 0, 0], ["Co", "6c", 0, 0, 0.1784], ["Si", "3b", 0, 0, 0.5]], "relaxed_in": "r²SCAN", "before_relaxation": {"source": "a calculated one from the Alexandria database", "space_group": "R-3m", "cell": {"a": 4.051, "c": 16.126}, "sites": [["Sr", "3a", 0, 0, 0], ["Co", "6c", 0, 0, 0.1827], ["Si", "3b", 0, 0, 0.5]]}}, "values": {"formation_energy_eV_per_atom": -0.285, "energy_above_hull_meV_per_atom": 32, "cohesive_energy_eV_per_atom": 4.26, "band_gap_eV": 0.0, "states_at_fermi_level_per_eV_per_atom": 0.26, "unenhanced_sommerfeld_coefficient_mJ_per_K2_per_mol_of_atoms": 0.61, "density_g_per_cm3": 5.0, "volume_Å3_per_atom": 19.39, "magnetic_order": "antiferromagnetic", "kind_of_order_is_decided_in_this_method": false, "net_moment_μB_per_formula_unit": 0.0, "dimensions_of_bonding": 3, "is_polar": false, "nearest_neighbours_Å": {"Co–Si": 2.36, "Sr–Co": 2.9}, "neighbours": {"Sr": "8 Co (2 at 2.90 and 6 at 3.44 Å, the nearest two 180° apart) and 6 Si at 3.58 Å", "Co": "3 Si at 2.36 Å, 3 Co at 2.38 Å and 4 Sr (1 at 2.90 and 3 at 3.44 Å)", "Si": "6 Co at 2.36 Å and 6 Sr at 3.58 Å"}, "lowest_mixture_of_other_formulas": [{"formula": "SrCoSi", "space_group": "P4/nmm", "share_of_atoms": 0.75, "formation_energy_eV_per_atom": -0.423, "structure_is_by_analogy": true}, {"formula": "Co", "share_of_atoms": 0.25}], "energy_above_that_mixture_meV_per_atom": 32}, "notes_on_the_results": {"notes": ["The magnetic order is undecided, since the lowest states are too close to rank with confidence.", "Its electrons could fill whole bands, but these overlap the next by at least 1.03 eV."]}, "run_times": {"relaxation_and_ground_state": ["The learned potential PET-OMat, first guess at the structure, which DFT may not use (4 atoms): 9 s on 4 vCPUs (AMD EPYC).", "r²SCAN single point, 9 runs: from 6 s (4 atoms, 196 k-points, spin-polarised) to 19 s (8 atoms, 392 k-points, spin-polarised, light settings) on 4 vCPUs, summing to 89 s.", "r²SCAN single point, 7 runs (spin-polarised): from 6 s (8 atoms, 392 k-points, light settings) to 18 s (8 atoms, 1,568 k-points) on 16 vCPUs (AMD EPYC), summing to 84 s.", "r²SCAN relaxation, 4 runs (spin-polarised): from 9 s (4 atoms, 675 k-points, 6 steps) to 19 s (8 atoms, 288 k-points, 6 steps) on 16 vCPUs, summing to 62 s.", "r²SCAN single point with band energies (8 atoms, 1,568 k-points, bands at 140 k-points, spin-polarised): 24 s on 16 vCPUs (AMD EPYC).", "Together these used 52 vCPU-minutes."]}}